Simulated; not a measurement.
{"formula": "Si", "space_group": "Fd-3m", "property": "dielectric response", "method": {"name": "r²SCAN perturbation theory, at 0 K", "program": "dft", "known_error": "In our tests against measurements, in r²SCAN, electronic permittivities of main-group and closed-shell compounds were typically 4% too high (65 crystals), and static ones under 20 were 4% off (85, mostly measured at room temperature)."}, "notes": ["The Born charges are zero by symmetry.", "In our tests on crystals that have gaps under 1.5 eV and no Pb or Bi, the electronic permittivity was up to 40% off.", "The indices and the reflectance, at normal incidence, hold well below the gap and above the vibrations, and the polarisability is by Clausius and Mossotti's relation."], "values": {"static_permittivity": 11.7, "electronic_permittivity": 11.7, "ionic_permittivity": 0.0, "refractive_index": 3.42, "principal_refractive_indices": [3.422, 3.422, 3.422], "birefringence": 0.0, "reflectance_below_the_gap": 0.3, "electronic_polarisability_Å3_per_formula_unit": 3.76, "static_permittivity_tensor": [[11.7, 0, 0], [0, 11.7, 0], [0, 0, 11.7]], "electronic_permittivity_tensor": [[11.7, 0, 0], [0, 11.7, 0], [0, 0, 11.7]], "born_charges_e": [{"site": "Si", "mean": 0.0}], "infrared_active_frequencies_cm-1": [], "permittivity_that_each_adds": [], "other_optical_frequencies_cm-1": [519], "highest_polar_longitudinal_frequency_cm-1": null}, "measured": ["The measured highest Raman-active phonon that isn't an LO mode is 521 cm⁻¹, at room temperature, by Raman spectroscopy (Shiell et al., Physical Review Letters, 2021).", "The measured static permittivity is 11.68 (quoted by Defrance et al., arXiv:2403.03534, 2024).", "The measured refractive index is 3.422, for light of 5.5 μm, at 295 K, by refraction through a prism, on optical-grade silicon (Frey et al., arXiv:physics/0606168, 2006).", "A measured frequency includes anharmonicity, which a harmonic one leaves out, and a mode that the measurement doesn't see can lie higher.", "A static permittivity can change greatly with temperature where a phonon is soft.", "An index that is measured with visible or near-infrared light lies above its long-wavelength limit, and the more so the nearer the light is to the gap.", "Measured: electronic permittivity 11.8 (from refractive index extrapolated to long wavelength).", "Measured: electronic permittivity 11.9 (optical frequency).", "Measured: electronic permittivity 11.7 (from n squared).", "Measured: refractive index 3.4 (rounded).", "Measured: refractive index 3.42 (mid-infrared).", "Measured: static permittivity 11.8 (pure).", "Measured: static permittivity 11.9 (DC).", "Measured: static permittivity 11.8 (298 K)."], "structure": {"origin_choice": 2, "cell": {"a": 5.444}, "sites": [["Si", "8a", 0.125, 0.125, 0.125]], "relaxed_in": "r²SCAN", "starting_structure": "a measured one from the Crystallography Open Database"}, "ground_state": {"method": "r²SCAN", "program": "dft", "energy_above_hull_meV_per_atom": 0, "magnetic_order": "none"}, "notes_on_the_results": {"notes": ["No vibration is polar, so the static permittivity is the electronic one.", "The listed frequencies are harmonic, at Γ, with each degenerate set given once. Stability away from Γ wasn't calculated.", "The structure's symmetry forbids piezoelectricity.", "The remaining notes are on the crystal's structure and ground state.", "At its size, the gap in r²SCAN is typically 20 to 40% too narrow, by our tests, and can be under half the real one."]}, "run_times": {"this_property": ["r²SCAN DFPT Γ-point phonons, permittivity and Born charges with their ground state (2 atoms, 7×7×7 k-mesh, 8×8×8 k-mesh for the field's response in a reduced basis): 9 s on 4 vCPUs (Intel Xeon)."]}}